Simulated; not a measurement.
{"what": "Modifying a surface, as before an etch: added S, on bare Si(111), with adatoms and rest atoms (2×2)", "coverage": "6 S atoms in the cell, which is 3.9 per nm², or 1/2 for each (1×1) cell of the unreconstructed face", "series": "The coverage changes, through 1, 3, 6, 12, 18 and 24 in the cell.", "method": "Plane-wave PAW DFT in our DFT code, with a smooth cutoff centred on 570 eV, a Γ-centred 3×3 mesh, a dipole correction, and Gaussian smearing of 0.02 eV, extrapolated to zero. Slabs and gases were relaxed in r²SCAN+rVV10. RPBE, rev-vdW-DF2 and HSE06 are single points on the r²SCAN+rVV10 structures and lattice, and of those only rev-vdW-DF2 has dispersion. The cell keeps the untreated lattice, so a modified layer can be strained. Energies have no zero-point, thermal or spin–orbit terms, and none is a barrier. Each slab's energy had a search for lower electronic states, spin-polarised ones included (a lighter one in HSE06). Each gas is the lowest of a few shapes, in each functional's own lowest spin, which needn't be the measured ground state.", "starting_surface": "H₁₂Si₇₅, over 153.5 Å². The slab was cut from the bulk crystal, with 3 bilayers, adatoms on T4 sites and an H-capped back. The lowest bilayer and its H are held. The (2×2) pattern is a model of the real face's larger 7×7 reconstruction.", "search": "Basin hopping with short anneals, on the learned potentials PET-MAD-XS and PET-MAD-S (1.6), which have no spin, tried 6,242 structures, with the added atoms on the surface, in its bonds and beneath it. From the lowest, 200 more were tried on another learned potential. The lowest structures at a neighbouring coverage (after a further search) were also tried here, first on a learned potential. The surface's own atoms could move, but none was added or lost. A structure didn't count if a molecule had come off, if two like added atoms had bonded, if one lay among the held atoms, or if it stood over 6 Å above the starting top. DFT calculated 17 of them and relaxed 9, with PET-MAD-S choosing the optimiser's steps. The lowest in this cell needn't be the real surface's form, nor one that it can reach.", "known_errors": "This kind's check against measurements passed for structures, and missed for energies and levels. In r²SCAN+rVV10, 25 bond lengths of adatoms on metals, Si and Ge were off by a mean 1.3% (0.03 Å), and the commonest site was right in all 30 layers, though for I on Ni(100) the lowest structure was a rebuilt one, and not the measured overlayer. It overbound H, O, Cl and I on metals by a mean 12% of the bond to the free atom (0.41 eV in 14 cases, against a mark of 8%), and by 28% in the four with a halogen. On those 14, rev-vdW-DF2 erred by 12% and RPBE by 5%. They take the lowest calculated coverage, which can be below the measured one. In r²SCAN+rVV10, eight changes of a work function, ionisation energy or electron affinity were off by a mean 38% (0.51 eV, against a mark of 25%), and 11 of 12 measured signs were right. The largest error was 87% (2.6 eV), for O on diamond, where the search found a rebuilt layer that the real surface needn't have. No binding energy was checked on a semiconductor. Against nine measured enthalpies of reactions among main-group gases, the bare electronic energies were off by a mean 2% (0.16 eV) in r²SCAN+rVV10, 8% in RPBE, 5% in rev-vdW-DF2 and 2% in HSE06. Against four of tungsten's fluorides, which also lack spin–orbit coupling, r²SCAN+rVV10 overbound by a mean 7% (0.9 eV). Removal energies haven't been checked against measurements, and aren't etch rates. They can jump by several eV between coverages, with how well the hole heals. Of about 1,600 whose remaining atoms another calculation also reached, a fifth were over 10% lower with the rest in its lowest known form. RPBE's removal energies can be far below the others'. In one test each on Si, TiN and HfO₂, relaxing the slabs in RPBE at its own volume raised them by 1, 5 and 19% (up to 0.65 eV), which closed under a fifth of that difference. A second search, twice as hard and from another seed, ended over 0.05 eV a cell above or below the first in 3 of 78 plain overlayers, and in 33 of 76 rebuilt layers. Those 33 differed by a median 3% of the mean reaction energy (0.04 eV), and four by over 10%. On the same structures and one k-point, VASP differed from our DFT code by a mean 0.7% in both 173 reaction energies (0.01 eV) and 100 removal energies (0.03 eV). Lower structures can still have been missed. A rebuilt layer's shift of levels depends on the structure that its search ended in, which all the methods share. In 76 such layers a second search moved it by a mean 22% (0.24 eV) in r²SCAN+rVV10, and by up to 2 eV, with a change of sign. It moved 78 plain overlayers' shifts by a mean 4%, and seven of those by 0.05 to 0.5 eV.", "lowest_structure_in_r²SCAN+rVV10": "Back bonds broken in the cell: 3. Added atoms that lie beneath a neighbour: 0.", "reaction_energies_eV (negative is downhill)": [{"reaction": "1/2 S₂(g) → S(surface)", "mean_from_the_starting_surface": {"r²SCAN+rVV10": -2.39, "RPBE": -1.97, "rev-vdW-DF2": -2.27, "HSE06": -2.35}, "methods_on_its_sign": "they agree", "mean_from_3_to_6_in_the_cell": {"r²SCAN+rVV10": -2.38, "RPBE": -1.98, "rev-vdW-DF2": -2.25, "HSE06": -2.36}}, {"reaction": "S(g) → S(surface)", "mean_from_the_starting_surface": {"r²SCAN+rVV10": -4.81, "RPBE": -4.31, "rev-vdW-DF2": -4.73, "HSE06": -4.67}, "methods_on_its_sign": "they agree"}, {"reaction": "H₂S(g) → S(surface) + H₂(g)", "mean_from_the_starting_surface": {"r²SCAN+rVV10": -1.57, "RPBE": -1.2, "rev-vdW-DF2": -1.51, "HSE06": -1.4}, "methods_on_its_sign": "they agree"}], "taking_off_an_atom": {"about": "The energy to take one atom of the surface into the gas, alone or with ligands from within 5 Å. PET-MAD-S ranked up to 12 unlike atoms that have enough within that reach, mostly with only their own and the nearest others, and DFT relaxed what the easiest of those left behind. That had no further search, so each value is an upper bound on its reaction's energy in this cell. A lone atom was taken from a modified site. Bonds and moves are net changes, since a like atom can drop into the hole. Only these products were tried.", "from_this_surface": [{"leaves_as": "Si(g)", "its_unpaired_electrons_in_r²SCAN+rVV10": 2, "energy_eV": {"r²SCAN+rVV10": 7.07, "RPBE": 6.35, "rev-vdW-DF2": 6.71, "HSE06": 7.16}, "methods_on_the_sign": "they agree", "bonds_cut": {"Si–Si": 2, "Si–S": 2}, "atoms_tried": 3, "largest_move_of_the_rest_Å": 1.02}, {"leaves_as": "SiS(g)", "its_unpaired_electrons_in_r²SCAN+rVV10": 0, "energy_eV": {"r²SCAN+rVV10": 4.56, "RPBE": 3.77, "rev-vdW-DF2": 4.31, "HSE06": 4.51}, "methods_on_the_sign": "they agree", "bonds_cut": {"Si–Si": 2, "Si–S": 2}, "its_ligands": "It had 1 of its 1 ligand already.", "atoms_tried": 7, "largest_move_of_the_rest_Å": 1.17}], "from_the_starting_surface": [{"leaves_as": "Si(g)", "its_unpaired_electrons_in_r²SCAN+rVV10": 2, "energy_eV": {"r²SCAN+rVV10": 5.23, "RPBE": 4.85, "rev-vdW-DF2": 5.2, "HSE06": 5.11}, "methods_on_the_sign": "they agree", "bonds_cut": {"Si–Si": 4}, "atoms_tried": 5, "largest_move_of_the_rest_Å": 0.53}]}, "the_modified_layer": {"about": "All in r²SCAN+rVV10, as means over each group. For the surface's own atoms, two numbers are the values before and after the modification. Bonds are judged by distance. A back bond joins two of the starting surface's atoms, other than H and terminal groups, and counts as broken once it's 25% longer or another atom has gone into it. ICOHP (more negative for a stronger covalent bond, and not a bond energy) and the bond order ICOBI come from our DFT code's own, still provisional projection, and compare only between bonds of the same elements. Bader's charges are left out where their basins are in doubt. Löwdin's depend on the projection, and show only trends.", "added_atoms": [{"atoms": "6 S, bonded to 2 Si", "height_over_those_Å": 1.41, "Bader_charge_e": -1.23, "Löwdin_charge_e": -0.28, "S–Si": {"length_Å": 2.238, "ICOHP_eV": -5.8, "ICOBI": 0.9}}], "lowest_and_highest_added_atom_over_the_starting_top_Å": [1.02, 1.05], "mean_distance_to_the_nearest_like_added_atom_Å": {"S": 4.18}, "the_surface's_atoms": [{"atoms": "6 Si, bonded to 1 S of the added atoms", "rise_Å": 0.03, "Bader_charge_e": [0.11, 0.59], "change_of_Löwdin_charge_e": 0.33, "back_bonds_an_atom": {"before": 3.5, "kept": 3.0, "broken": 0.5}, "kept_back_bonds": {"to": "Si", "length_Å": [2.376, 2.401], "ICOHP_eV": [-5.26, -5.2], "ICOBI": [0.919, 0.885]}}, {"atoms": "3 Si, bonded to 2 S of the added atoms", "rise_Å": 0.21, "Bader_charge_e": [0.13, 1.21], "change_of_Löwdin_charge_e": 0.39, "back_bonds_an_atom": {"before": 4.0, "kept": 3.0, "broken": 1.0}, "kept_back_bonds": {"to": "Si", "length_Å": [2.446, 2.514], "ICOHP_eV": [-3.85, -3.53], "ICOBI": [0.718, 0.589]}}], "broken_back_bonds_in_the_cell": 3}, "levels_eV": {"about": "The edges are the highest filled and lowest empty levels on the mesh, from the vacuum over the top face. The whole slab's are often states of its untreated back, so the upper half's take only levels with a third or more of their weight above about the starting slab's middle, and can jump by 1 eV or more as a level crosses that share. They are a thin slab's, which may be surface states, and aren't the bulk's ionisation energy or electron affinity.", "edges": {"r²SCAN+rVV10": {"before": {"whole_slab": [-5.07, -4.35], "upper_half": [-5.07, -4.35]}, "after": {"whole_slab": [-5.5, -4.53], "upper_half": [-5.5, -4.53]}}, "HSE06": {"before": {"whole_slab": [-5.21, -4.15], "upper_half": [-5.21, -4.15]}, "after": {"whole_slab": [-5.75, -4.34], "upper_half": [-5.75, -4.34]}}}, "rise_of_the_vacuum_level_over_the_held_atoms'_potential": {"r²SCAN+rVV10": 0.34, "RPBE": 0.35, "rev-vdW-DF2": 0.38, "HSE06": 0.43}}, "other_structures": {"others_that_r²SCAN+rVV10_relaxed_to_within_0.01_to_0.2_eV_a_cell": 1, "some_with_other_sites_or_bonds (which needn't be the next lowest)": [{"r²SCAN+rVV10_energy_above_this_one_eV_a_cell": 0.25, "added_atoms": "6 S bonded to 2 Si. Broken bonds of the surface's own: 6."}]}, "structure": {"about": "Relaxed in r²SCAN+rVV10, in Cartesian Å, and without its 60 deepest atoms.", "cell": [[13.315, 0.0, 0.0], [-6.657, 11.531, 0.0], [0.0, 0.0, 29.0]], "added": ["S 1.02 0.00 12.78", "S 2.82 6.65 12.78", "S 9.48 4.89 12.78", "S 4.91 3.03 12.75", "S -1.74 8.51 12.75", "S 10.15 0.00 12.75"], "others": ["Si 3.86 4.84 11.94", "Si -2.79 6.69 11.94", "Si 12.25 0.00 11.94", "Si 2.00 0.00 10.77", "Si 2.33 7.50 10.77", "Si 8.99 4.04 10.77", "Si 5.42 2.15 10.76", "Si -1.24 9.39 10.76", "Si 9.14 0.00 10.76", "Si 12.22 1.81 10.40", "Si 5.44 5.72 10.40", "Si -4.35 7.62 10.40", "Si 2.31 3.92 10.40", "Si 5.56 9.73 10.40", "Si -1.21 5.81 10.40", "Si 4.36 0.00 10.21", "Si 7.81 1.99 10.21", "Si 1.15 9.55 10.21", "Si 1.15 1.94 9.77", "Si 1.08 5.79 9.77", "Si 4.43 7.73 9.77", "Si 7.74 5.74 9.77", "Si -5.51 9.60 9.77", "Si 11.09 3.80 9.77", "Si 4.44 3.84 9.40", "Si -2.21 7.69 9.40", "Si 11.09 0.00 9.40"]}, "beyond_DFT": {"method": "The RPA is exact exchange and the random-phase approximation's correlation on PBEsol's orbitals, in our DFT code, as single points without spin on the r²SCAN+rVV10 structures, and rSE adds renormalised single excitations. The slabs have one shifted k-point, or 2×2 where that needed a large correction, and 10 Å or more of vacuum, and the response a cutoff of 200 eV, with our DFT code's own corrections for the mesh and that cutoff. A 2×2 mesh moved three such energies by at most 2%, and six with large corrections by 1 to 22% (about 0.02 eV at most). 400 eV moved three on Si(100) by about 1%. These values haven't been checked against measurements.", "k_mesh": "1×1", "reaction": "H₂S(g) → S(surface) + H₂(g)", "mean_from_the_starting_surface_eV": {"RPA": -1.54, "RPA+rSE": -1.73}}, "run_times": ["r²SCAN+rVV10 relaxation of the starting surface in our DFT code, with other functionals' single points (87 atoms): 509 s on 16 vCPUs (AMD EPYC).", "r²SCAN+rVV10 relaxations of a gas in our DFT code, with other functionals' single points, 6 runs (1 to 3 atoms): 29 to 671 s each on 8 vCPUs (AMD EPYC).", "relaxations with the treatment undone, on the learned potential PET-MAD-S (1.6): 37 s on 16 vCPUs (AMD EPYC 9755).", "r²SCAN+rVV10 relaxations of the surfaces that products leave behind, in our DFT code, with other functionals' single points, 2 runs (86 to 91 atoms): 1,273 to 8,516 s each on 16 vCPUs (AMD EPYC, AMD EPYC 9755).", "HSE06 single points in our DFT code, from r²SCAN+rVV10's states, 2 runs (87 to 91 atoms): 68 to 90 s each on one H100.", "basin hopping on the learned potentials PET-MAD-XS and PET-MAD-S (1.6), 3 runs (93 atoms): 1,047 to 1,681 s each on 16 vCPUs (AMD EPYC, Intel Xeon).", "random changes to structures, with no calculation: 8 s on 4 vCPUs (AMD EPYC).", "relaxations with a learned potential, and not DFT, 2 runs (93 atoms): 2 to 13 s each on one shared H100.", "r²SCAN+rVV10 relaxations of a coverage's candidates in our DFT code, with other functionals' single points (93 atoms): 4,166 s on 16 vCPUs (AMD EPYC 9755).", "the RPA on PBEsol's orbitals, in our DFT code, 4 runs (2 to 93 atoms): 11 to 63 s each on one H100."]}